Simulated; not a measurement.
{"formula": "Ti3NbC4", "space_group": "Cmmm", "property": "shifts of the vibrations at Γ with pressure", "method": {"name": "harmonic modes at Γ, from force constants by perturbation theory in r²SCAN, in cells with 2% less and more volume, with the shape and atoms relaxed", "program": "The DFT code, with our own scripts for the modes and their slopes", "known_error": "In our only test on a metal, Sb, the slope was nearly twice the measured one, while in 14 insulators without moments, half of 62 measured slopes, all under 10 cm⁻¹ per GPa, were met within 0.4."}, "notes": ["A Grüneisen parameter is −d ln ν/d ln V, and a slope is that times the frequency over the bulk modulus, both at zero pressure and 0 K.", "In our tests on 20 non-magnetic metals in r²SCAN, 1.5 times the k-points along each axis changed the highest line's Grüneisen parameter by 3% or less in 18, and by 10 and 14% in the other two.", "In our tests, two codes' Grüneisen parameters differed by up to 0.15 for lines above 170 cm⁻¹, and mostly by up to 0.4 for those from 90 to 150, and none under 90 was compared.", "The k-points can move a metal's low modes far: in our tests a denser mesh raised one by half in one metal, and made a large imaginary one real in another."], "caution": "Some of these results are doubtful; see the notes after them.", "structure": {"cell": {"a": 6.179, "b": 8.729, "c": 3.093}, "sites": [["Ti", "2a", 0, 0, 0], ["Ti", "4f", 0.25, 0.25, 0.5], ["Nb", "2b", 0.5, 0, 0], ["C", "4h", 0.2463, 0, 0.5], ["C", "4i", 0, 0.2484, 0]], "relaxed_in": "r²SCAN", "starting_structure": "a calculated one from the Alexandria database"}, "values": {"highest_mode_slope_cm-1_per_GPa": 3.2, "highest_mode_gruneisen_parameter": 1.16, "least_gruneisen_parameter_of_modes_from_50_cm-1": 1.1, "modes": [{"frequency_cm-1": 206, "symmetry": "B1u", "allowed_in": "infrared", "gruneisen_parameter": 2.48, "slope_cm-1_per_GPa": 1.9, "kinetic_energy_and_motion": "Nb 58%, Ti 41%"}, {"frequency_cm-1": 207, "symmetry": "B2u", "allowed_in": "infrared", "gruneisen_parameter": 2.61, "slope_cm-1_per_GPa": 2.0, "kinetic_energy_and_motion": "Ti 58%, Nb 41%"}, {"frequency_cm-1": 226, "symmetry": "B3u", "allowed_in": "infrared", "gruneisen_parameter": 2.13, "slope_cm-1_per_GPa": 1.8, "kinetic_energy_and_motion": "Ti 63%, Nb 36%"}, {"frequency_cm-1": 240, "symmetry": "Au", "allowed_in": "neither Raman nor infrared", "gruneisen_parameter": 2.37, "slope_cm-1_per_GPa": 2.1, "kinetic_energy_and_motion": "Ti 100%"}, {"frequency_cm-1": 284, "symmetry": "B1u", "allowed_in": "infrared", "gruneisen_parameter": 1.64, "slope_cm-1_per_GPa": 1.7, "kinetic_energy_and_motion": "Ti 93%"}, {"frequency_cm-1": 291, "symmetry": "B3u", "allowed_in": "infrared", "gruneisen_parameter": 1.75, "slope_cm-1_per_GPa": 1.8, "kinetic_energy_and_motion": "Ti 94%"}, {"frequency_cm-1": 331, "symmetry": "B2u", "allowed_in": "infrared", "gruneisen_parameter": 2.18, "slope_cm-1_per_GPa": 2.6, "kinetic_energy_and_motion": "Ti 86%"}, {"frequency_cm-1": 425, "symmetry": "B3u", "allowed_in": "infrared", "gruneisen_parameter": 1.35, "slope_cm-1_per_GPa": 2.1, "kinetic_energy_and_motion": "Ti 77%, Nb 22%"}, {"frequency_cm-1": 429, "symmetry": "B2u", "allowed_in": "infrared", "gruneisen_parameter": 1.32, "slope_cm-1_per_GPa": 2.1, "kinetic_energy_and_motion": "Ti 88%"}, {"frequency_cm-1": 517, "symmetry": "B3u", "allowed_in": "infrared", "gruneisen_parameter": 1.66, "slope_cm-1_per_GPa": 3.1, "kinetic_energy_and_motion": "C 91%; stretches Ti–C"}, {"frequency_cm-1": 517, "symmetry": "B1u", "allowed_in": "infrared", "gruneisen_parameter": 1.67, "slope_cm-1_per_GPa": 3.1, "kinetic_energy_and_motion": "C 91%; stretches Ti–C"}, {"frequency_cm-1": 537, "symmetry": "B2u", "allowed_in": "infrared", "gruneisen_parameter": 1.81, "slope_cm-1_per_GPa": 3.5, "kinetic_energy_and_motion": "C 83%, Ti 15%; stretches Ti–C"}, {"frequency_cm-1": 559, "symmetry": "B1g", "allowed_in": "Raman", "gruneisen_parameter": 1.4, "slope_cm-1_per_GPa": 2.8, "kinetic_energy_and_motion": "C 100%; stretches Ti–C"}, {"frequency_cm-1": 560, "symmetry": "B3g", "allowed_in": "Raman", "gruneisen_parameter": 1.41, "slope_cm-1_per_GPa": 2.9, "kinetic_energy_and_motion": "C 100%; stretches Ti–C"}, {"frequency_cm-1": 563, "symmetry": "B1u", "allowed_in": "infrared", "gruneisen_parameter": 1.78, "slope_cm-1_per_GPa": 3.6, "kinetic_energy_and_motion": "C 90%"}, {"frequency_cm-1": 565, "symmetry": "B3u", "allowed_in": "infrared", "gruneisen_parameter": 1.77, "slope_cm-1_per_GPa": 3.6, "kinetic_energy_and_motion": "C 91%"}, {"frequency_cm-1": 599, "symmetry": "B2u", "allowed_in": "infrared", "gruneisen_parameter": 1.3, "slope_cm-1_per_GPa": 2.8, "kinetic_energy_and_motion": "C 98%"}, {"frequency_cm-1": 614, "symmetry": "B2g", "allowed_in": "Raman", "gruneisen_parameter": 1.45, "slope_cm-1_per_GPa": 3.2, "kinetic_energy_and_motion": "C 100%; stretches Nb–C and Ti–C"}, {"frequency_cm-1": 615, "symmetry": "Ag", "allowed_in": "Raman", "gruneisen_parameter": 1.49, "slope_cm-1_per_GPa": 3.3, "kinetic_energy_and_motion": "C 100%; stretches Nb–C and Ti–C"}, {"frequency_cm-1": 711, "symmetry": "B1g", "allowed_in": "Raman", "gruneisen_parameter": 1.1, "slope_cm-1_per_GPa": 2.8, "kinetic_energy_and_motion": "C 100%; stretches Ti–C"}, {"frequency_cm-1": 759, "symmetry": "Ag", "allowed_in": "Raman", "gruneisen_parameter": 1.16, "slope_cm-1_per_GPa": 3.2, "kinetic_energy_and_motion": "C 100%; stretches Nb–C and Ti–C"}], "bulk_modulus_GPa": 275, "percent_change_of_axes_for_1_percent_of_volume": {"a": 0.33, "b": 0.34, "c": 0.33}}, "ground_state": {"method": "r²SCAN", "program": "dft", "energy_above_hull_meV_per_atom": 1, "magnetic_order": "none"}, "notes_on_the_results": {"notes": ["If it's really a metal, free electrons largely hide the infrared lines.", "A separate calculation of its harmonic spectrum, by frozen waves, found no imaginary mode at its own wavevectors."]}, "run_times": {"this_property": ["r²SCAN relaxation in a fixed cell, 4 runs (8 atoms, 1,024 k-points, 3 steps): 18 to 48 s each on 4 vCPUs, summing to 1.8 min.", "r²SCAN relaxation in a fixed cell, 2 runs (8 atoms, 1,024 k-points, 1 step): 5 to 10 s each on 16 vCPUs (Intel Xeon).", "r²SCAN DFPT Γ-point phonons with their ground state, 3 runs (8 atoms, 1,024 k-points): 3.3 to 6.0 min each on 16 vCPUs, summing to 15 min.", "Together these used 4.2 vCPU-hours."]}}